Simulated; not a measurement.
{"material": "amorphous Mg₀.₆Ba₀.₄O₁ on Si", "family": "amorphous insulators on silicon, germanium and other cubic channels", "design": {"channel": "Si", "host": "Mg", "guest": "Ba", "share": 0.4, "nitrogen": 0}, "what": "one cell of amorphous Mg₀.₆Ba₀.₄O₁", "formula": "Ba22Mg33O55", "method": "Quenched from the melt with the learned potential PET-MAD, which also gave the vibrations, and relaxed with its cell in r²SCAN (our DFT code). The gap with vibrations is from one snapshot, so its difference from the gap at rest is noisy. A gap is at Γ. It passes over one filled level for every 20 anions, and up to as many empty ones that are spread over fewer than ten atoms. The optical permittivity is from r²SCAN in VASP.", "check_against_measurements": {"summary": "This method failed its check, against internal photoemission from one group on 12 channels and photoemission from seven groups on silicon. Between channels, a change in the insulator's conduction edge over the channel's valence edge was 0.68 eV off (root mean square), where 0.5 was allowed and predicting no change gives 0.70. A change of insulator was 0.69 eV off for electrons, against 0.64, and 0.87 for holes, against 0.92. Without silica, both were about twice as far off as predicting no change. Against internal photoemission, the conduction edges of insulators other than silica lay 0.5 eV too low on silicon, on average, and 0.5 eV too high on germanium. Barriers for holes were 0.7 eV too high on average, and Al₂O₃'s and HfO₂'s on silicon 0.9 to 2.3 eV too high. Nine of the alloy channels weren't compared, SiGe among them. The channel's gap, which the barrier for electrons subtracts, is unchecked, as are the density, the permittivity and the bonds.", "properties": {}}, "caveats": ["By our own rule, a cell is partly crystallised if its cations' strongest Bragg peak is over half a perfect crystal's. Glassy ones have 0.15 to 0.4 of it, and some lie between.", "The hybrid's gaps of these glasses can miss those of real films by about 2 eV either way. Silica's is 9.9 eV against a measured 8.9 (Afanas'ev and Stesmans, 2000)."], "quench_ps": 14.1, "partly_crystallised": false, "density_g_cm3": 4.164, "optical_permittivity_zz": 3.208, "gap_ev": {"r2scan": 2.847, "hse06": 3.734, "dielectric_dependent_pbe0": 4.97, "dielectric_dependent_pbe0_with_vibrations": 4.713}, "cations": {"Ba": {"anions_around": 5.318, "median_bond_angstrom": 2.723}, "Mg": {"anions_around": 4.091, "median_bond_angstrom": 1.985}}, "largest_force_left_ev_angstrom": 0.06, "structure_from_learned_potential": {"lattice_angstrom": [[12.35, 0.0, 0.0], [0.0, 12.35, 0.0], [0.0, 0.0, 12.35]], "sites_fractional": [["O", 0.6119, 0.8956, 0.2239], ["Mg", 0.3313, 0.3713, 0.3028], ["O", 0.5106, 0.2862, 0.6013], ["O", 0.8396, 0.5103, 0.3652], ["O", 0.4213, 0.1827, 0.8509], ["Mg", 0.6666, 0.9092, 0.8199], ["Mg", 0.431, 0.1634, 0.5438], ["Mg", 0.0529, 0.0957, 0.7329], ["Ba", 0.4573, 0.7611, 0.2045], ["O", 0.6366, 0.471, 0.4966], ["Ba", 0.9064, 0.7067, 0.9598], ["O", 0.1781, 0.4021, 0.0288], ["O", 0.1732, 0.3519, 0.3004], ["O", 0.3422, 0.9454, 0.8789], ["O", 0.5481, 0.381, 0.8089], ["Mg", 0.7325, 0.5798, 0.122], ["Ba", 0.1665, 0.1917, 0.1644], ["O", 0.5892, 0.1134, 0.1604], ["Mg", 0.615, 0.4045, 0.6617], ["O", 0.7437, 0.0307, 0.7592], ["Ba", 0.1654, 0.8733, 0.9337], ["Ba", 0.3985, 0.0518, 0.0468], ["Ba", 0.5484, 0.9303, 0.5561], ["O", 0.38, 0.2345, 0.2347], ["O", 0.3637, 0.4928, 0.2039], ["O", 0.2641, 0.6789, 0.0532], ["Mg", 0.2429, 0.9409, 0.2438], ["Ba", 0.079, 0.3164, 0.462], ["O", 0.6282, 0.3133, 0.3235], ["O", 0.8521, 0.8351, 0.3059], ["Mg", 0.6432, 0.9866, 0.0847], ["Ba", 0.9424, 0.657, 0.2648], ["O", 0.8807, 0.5351, 0.0868], ["O", 0.4081, 0.4486, 0.4471], ["O", 0.4994, 0.7567, 0.9987], ["Mg", 0.8304, 0.4664, 0.9515], ["O", 0.3666, 0.6596, 0.805], ["Ba", 0.1136, 0.3398, 0.8336], ["O", 0.9357, 0.4612, 0.8314], ["Mg", 0.2252, 0.1442, 0.6091], ["Ba", 0.8072, 0.1432, 0.5965], ["O", 0.9494, 0.2102, 0.7744], ["O", 0.3903, 0.9817, 0.2472], ["Mg", 0.5417, 0.347, 0.4527], ["Mg", 0.5109, 0.5642, 0.5193], ["Ba", 0.9912, 0.9664, 0.1885], ["Ba", 0.2491, 0.5926, 0.3906], ["Ba", 0.6264, 0.1756, 0.8661], ["O", 0.1871, 0.0533, 0.3481], ["Mg", 0.3853, 0.6551, 0.9606], ["O", 0.356, 0.0497, 0.6255], ["Mg", 0.2374, 0.5292, 0.1142], ["O", 0.7501, 0.7329, 0.0921], ["Ba", 0.8438, 0.5032, 0.5727], ["Mg", 0.6552, 0.6943, 0.7166], ["O", 0.0108, 0.9043, 0.4933], ["O", 0.2858, 0.7079, 0.5856], ["Mg", 0.4322, 0.2969, 0.7435], ["Mg", 0.431, 0.714, 0.6651], ["O", 0.1708, 0.4666, 0.5506], ["Mg", 0.5389, 0.2559, 0.2052], ["Mg", 0.6143, 0.4194, 0.9482], ["Mg", 0.0515, 0.0505, 0.4419], ["Mg", 0.3448, 0.117, 0.3427], ["Ba", 0.3687, 0.3346, 0.9943], ["Mg", 0.4695, 0.8571, 0.8788], ["O", 0.5428, 0.5756, 0.6806], ["O", 0.5434, 0.823, 0.7373], ["O", 0.9117, 0.0862, 0.3755], ["O", 0.0129, 0.9637, 0.8141], ["Mg", 0.4505, 0.5164, 0.8004], ["O", 0.6935, 0.5538, 0.9678], ["Ba", 0.0136, 0.4056, 0.1573], ["Mg", 0.5063, 0.492, 0.1375], ["O", 0.7738, 0.6849, 0.6116], ["O", 0.3293, 0.4163, 0.7292], ["Mg", 0.8494, 0.3312, 0.7915], ["O", 0.5545, 0.3501, 0.0809], ["O", 0.0322, 0.7899, 0.0947], ["O", 0.2266, 0.7938, 0.2929], ["Mg", 0.5369, 0.0223, 0.2829], ["Mg", 0.1622, 0.7277, 0.1611], ["O", 0.4883, 0.093, 0.4184], ["O", 0.7328, 0.7676, 0.843], ["Ba", 0.702, 0.7239, 0.4242], ["O", 0.0735, 0.126, 0.5752], ["Mg", 0.3134, 0.3907, 0.5655], ["O", 0.7496, 0.9333, 0.5196], ["O", 0.2939, 0.2414, 0.5063], ["O", 0.7996, 0.9858, 0.103], ["O", 0.1251, 0.5829, 0.216], ["O", 0.5115, 0.724, 0.5055], ["Ba", 0.8918, 0.0849, 0.9328], ["Ba", 0.7935, 0.1785, 0.2276], ["Mg", 0.69, 0.4604, 0.3397], ["Ba", 0.8822, 0.8589, 0.6674], ["O", 0.5814, 0.97, 0.9405], ["Ba", 0.2193, 0.875, 0.5031], ["O", 0.1953, 0.9911, 0.1011], ["Mg", 0.6483, 0.709, 0.9686], ["O", 0.9702, 0.189, 0.1173], ["O", 0.7587, 0.3275, 0.9242], ["Mg", 0.7582, 0.8533, 0.1864], ["Mg", 0.87, 0.9371, 0.4203], ["Ba", 0.1972, 0.5911, 0.7141], ["O", 0.1968, 0.1526, 0.766], ["O", 0.4546, 0.5142, 0.9715], ["Mg", 0.3324, 0.0694, 0.7845], ["O", 0.7593, 0.3358, 0.6633], ["O", 0.6206, 0.5594, 0.2298]]}, "structure_after_r2scan": {"lattice_angstrom": [[12.516, -0.14, 0.05], [-0.14, 12.581, -0.281], [0.05, -0.281, 11.919]], "sites_fractional": [["O", 0.6076, 0.9068, 0.237], ["Mg", 0.3314, 0.3688, 0.2984], ["O", 0.5217, 0.2767, 0.5922], ["O", 0.8568, 0.4833, 0.3569], ["O", 0.4315, 0.1875, 0.8403], ["Mg", 0.6567, 0.9179, 0.8157], ["Mg", 0.43, 0.158, 0.5482], ["Mg", 0.0573, 0.0955, 0.7457], ["Ba", 0.4458, 0.7742, 0.2228], ["O", 0.6384, 0.4622, 0.4947], ["Ba", 0.8934, 0.7252, 0.9663], ["O", 0.1696, 0.3947, 0.0296], ["O", 0.1754, 0.3497, 0.2985], ["O", 0.3376, 0.9438, 0.8717], ["O", 0.5645, 0.3959, 0.7911], ["Mg", 0.7361, 0.5833, 0.1187], ["Ba", 0.1595, 0.2024, 0.1447], ["O", 0.5862, 0.1142, 0.1453], ["Mg", 0.6362, 0.3818, 0.6436], ["O", 0.7483, 0.0381, 0.7808], ["Ba", 0.1622, 0.873, 0.9308], ["Ba", 0.3907, 0.0612, 0.0424], ["Ba", 0.5437, 0.922, 0.5302], ["O", 0.3818, 0.232, 0.2324], ["O", 0.3639, 0.4838, 0.1962], ["O", 0.2634, 0.6633, 0.0578], ["Mg", 0.2364, 0.9462, 0.2411], ["Ba", 0.0811, 0.3088, 0.4638], ["O", 0.6309, 0.3049, 0.3141], ["O", 0.8481, 0.8301, 0.3091], ["Mg", 0.6368, 0.9779, 0.082], ["Ba", 0.9471, 0.6607, 0.2729], ["O", 0.8863, 0.5488, 0.0853], ["O", 0.4091, 0.4394, 0.4441], ["O", 0.4972, 0.7638, 0.0045], ["Mg", 0.839, 0.479, 0.9414], ["O", 0.3702, 0.663, 0.811], ["Ba", 0.1128, 0.3447, 0.8252], ["O", 0.9386, 0.4654, 0.8114], ["Mg", 0.2247, 0.1432, 0.6125], ["Ba", 0.8191, 0.1322, 0.6072], ["O", 0.955, 0.2102, 0.7863], ["O", 0.3839, 0.9851, 0.2369], ["Mg", 0.5377, 0.3393, 0.4426], ["Mg", 0.5141, 0.5584, 0.5067], ["Ba", 0.9876, 0.9686, 0.1924], ["Ba", 0.259, 0.592, 0.3997], ["Ba", 0.6244, 0.1811, 0.9028], ["O", 0.1819, 0.0535, 0.3544], ["Mg", 0.3906, 0.6532, 0.97], ["O", 0.3471, 0.0434, 0.6178], ["Mg", 0.2291, 0.5208, 0.122], ["O", 0.7376, 0.7352, 0.1007], ["Ba", 0.8587, 0.5052, 0.5798], ["Mg", 0.6507, 0.7028, 0.709], ["O", 0.0063, 0.9017, 0.5025], ["O", 0.2822, 0.7123, 0.5917], ["Mg", 0.4504, 0.3027, 0.7379], ["Mg", 0.4253, 0.7167, 0.6675], ["O", 0.1763, 0.4615, 0.5622], ["Mg", 0.5379, 0.2562, 0.1917], ["Mg", 0.6218, 0.4312, 0.9386], ["Mg", 0.049, 0.0448, 0.4507], ["Mg", 0.3364, 0.1231, 0.3455], ["Ba", 0.3652, 0.351, 0.9761], ["Mg", 0.4622, 0.855, 0.8776], ["O", 0.5329, 0.6, 0.6667], ["O", 0.5376, 0.8305, 0.7232], ["O", 0.9076, 0.0754, 0.3898], ["O", 0.0114, 0.9649, 0.822], ["Mg", 0.4636, 0.5245, 0.791], ["O", 0.7054, 0.5637, 0.9558], ["Ba", 0.9942, 0.4086, 0.1766], ["Mg", 0.5106, 0.4892, 0.1389], ["O", 0.7736, 0.6814, 0.6066], ["O", 0.3424, 0.4157, 0.7357], ["Mg", 0.8555, 0.3283, 0.7883], ["O", 0.5508, 0.3473, 0.0645], ["O", 0.0362, 0.7859, 0.1047], ["O", 0.2328, 0.8016, 0.2949], ["Mg", 0.5272, 0.0338, 0.2737], ["Mg", 0.1643, 0.7225, 0.1661], ["O", 0.4835, 0.0934, 0.4157], ["O", 0.7203, 0.7787, 0.8424], ["Ba", 0.6997, 0.7052, 0.4129], ["O", 0.0738, 0.1287, 0.5847], ["Mg", 0.3151, 0.3881, 0.5688], ["O", 0.7447, 0.9269, 0.5332], ["O", 0.2976, 0.2373, 0.5109], ["O", 0.7932, 0.9799, 0.1048], ["O", 0.1257, 0.5842, 0.2316], ["O", 0.5028, 0.7089, 0.4532], ["Ba", 0.8879, 0.0894, 0.942], ["Ba", 0.7863, 0.1661, 0.2487], ["Mg", 0.7029, 0.4448, 0.3373], ["Ba", 0.8764, 0.8575, 0.6784], ["O", 0.567, 0.9717, 0.9384], ["Ba", 0.2157, 0.8771, 0.5104], ["O", 0.1845, 0.997, 0.0981], ["Mg", 0.6407, 0.7102, 0.9695], ["O", 0.961, 0.1929, 0.1392], ["O", 0.7644, 0.3401, 0.9226], ["Mg", 0.7494, 0.8585, 0.1967], ["Mg", 0.8652, 0.9294, 0.4311], ["Ba", 0.2018, 0.5918, 0.7282], ["O", 0.2014, 0.1519, 0.7785], ["O", 0.4743, 0.5237, 0.9694], ["Mg", 0.3364, 0.0695, 0.7822], ["O", 0.78, 0.3288, 0.6471], ["O", 0.6344, 0.5438, 0.2324]]}, "run_times": ["r²SCAN and HSE06 on the channel's crystal in our DFT code (8 atoms): 26 s on 16 vCPUs (Intel Xeon).", "melt, quench and vibrations of the glass with PET-MAD, 6 runs (110 atoms): 2,483 to 2,905 s each on 4 vCPUs (AMD EPYC).", "r²SCAN relaxation of the glass in our DFT code, 6 runs (110 atoms): 106 to 374 s each on 16 vCPUs (AMD EPYC, Intel Xeon).", "levels of the glass in our DFT code, once with HSE06 and twice with dielectric-dependent PBE0, 6 runs (110 atoms): 576 to 788 s each on 16 vCPUs (AMD EPYC, Intel Xeon).", "melt and quench of the insulator on the channel with PET-MAD, 10 runs (224 atoms): 533 to 1,401 s each on 16 vCPUs (AMD EPYC, Intel Xeon).", "r²SCAN relaxation of the stack in our DFT code, 10 runs (224 atoms): 156 to 349 s each on 16 vCPUs (AMD EPYC, Intel Xeon)."]}